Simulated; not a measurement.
{"formula": "Sr2InNbO6", "space_group": "P2_1/c", "property": "the electronic and static permittivities, Born charges and optical vibrations at Γ", "method": {"name": "the dielectric response, starting from the crystal as relaxed in B3LYP", "program": "our DFT code", "run_in": "B3LYP", "by_quantity": ["birefringence: B3LYP, of the electrons alone, at long wavelengths; in size", "refractive index: B3LYP, of the electrons alone, at long wavelengths"], "in_general": "Perturbation theory gives the electronic permittivity and, except in most magnets, the Born charges. Where it can't take the ground state's functional, another stands in. Harmonic vibrations give the ions' part. Against measurements, r²SCAN's electronic permittivity was typically 5% off (HSE06's 2%), at worst 31% high or 66% low, and the top frequency 3%. Across 120 crystals, r²SCAN's static permittivity was typically 4% off below 20, and 21% above. Our DFT code gives the electrons' response and force constants. A repeat uses VASP. Our own scripts take slopes where runs give only forces or Berry phases, impose symmetry and sum rules, find the modes, and apply Gonze and Lee's formulas.", "caveats": ["Our DFT code calculated the response to a field and the vibrations at Γ by perturbation theory in B3LYP, for the relaxed crystal. The force constants come from a coarser k-mesh than usual, and are corrected by the change that r²SCAN shows between the two. The field's k-mesh was a little too coarse. So the response is corrected by two thirds of the change that r²SCAN shows from that mesh to a converged one, since HSE06's electronic permittivity changed by about that share in our tests.", "Those differ slightly, which adds to the error of any difference between the runs, and can by itself fail a check."]}, "values": {"electronic_permittivity": 4.13, "static_permittivity": 28.0, "refractive_index": 2.031, "birefringence": 0.008, "lowest_optical_vibration_at_Γ_in_cm⁻¹": 90, "highest_vibration_at_Γ_without_the_longitudinal_shift_in_cm⁻¹": 780, "highest_vibration_at_Γ_with_the_longitudinal_shift_in_cm⁻¹": 780}, "structure": {"cell": {"a": 5.767, "b": 5.818, "c": 10.009, "beta": 125.26}, "sites": [["Sr", "4e", 0.243, 0.0316, 0.7495], ["In", "2a", 0, 0, 0], ["Nb", "2d", 0.5, 0, 0.5], ["O", "4e", 0.191, 0.2046, 0.4643], ["O", "4e", 0.2584, 0.7266, 0.4613], ["O", "4e", 0.3322, 0.0181, 0.2614]], "relaxed_in": "B3LYP", "starting_structure": "a measured one from the Crystallography Open Database"}, "notes_on_the_results": {"notes": ["Our DFT code calculated the response to a field and the vibrations at Γ by perturbation theory in B3LYP, for the relaxed crystal. The force constants come from a coarser k-mesh than usual, and are corrected by the change that r²SCAN shows between the two. The field's k-mesh was a little too coarse. So the response is corrected by two thirds of the change that r²SCAN shows from that mesh to a converged one, since HSE06's electronic permittivity changed by about that share in our tests. Uncorrected, its mean is 4.05.", "Electronic permittivity ε∞, with the ions held: 4.12 along b, and from 4.11 to 4.14 in the plane of a and c, with a mean of 4.13. Well below the gap and above the vibrations, the mean gives a refractive index of 2.031, and the birefringence is 0.008.", "Born charges in e, as means over directions: Sr +2.50, In +4.10, Nb +6.73, O1 −2.63 (principal values −4.21, −1.86 and −1.82), O2 −2.64 (principal values −4.27, −1.84 and −1.82), O3 −2.64 (principal values −4.24, −1.93 and −1.75).", "Static permittivity, with the ions free and the cell held: 29.0 along b, and from 25.3 to 29.7 in the plane of a and c, with a mean of 28.0. Of the 23.9 that the ions add to the mean, 3.31 comes from the vibration at 199 cm⁻¹ (kinetic energy 49% O and 47% In), 2.64 from that at 189 cm⁻¹ (46% O, 35% In and 15% Nb) and 2.40 from that at 196 cm⁻¹ (50% In and 42% O). The lowest vibration that adds 0.1 or more is at 95 cm⁻¹ (84% Sr), and adds 0.42. The polar vibrations' mean frequency, weighted by what each adds and taken over inverse squares, is 171 cm⁻¹.", "Optical vibrations at Γ, without the longitudinal shift, run from 90 to 780 cm⁻¹, and number 57. The lowest one's kinetic energy is 69% Sr, 11% O and 11% Nb, and the highest one's 100% O. With the field that a long polar wave brings, the polar vibrations reach 715 cm⁻¹ at most, so the highest frequency is still the 780 of one that isn't polar."]}, "run_times": {"this_calculation": ["Our DFT code, B3LYP DFPT Γ-point phonons with their ground state (20 atoms, 18 k-points): 19 min on 16 vCPUs (AMD EPYC).", "Our DFT code, r²SCAN DFPT Γ-point phonons with their ground state, 2 runs (20 atoms): 23 s (36 k-points) and 33 s (18 k-points) on 16 vCPUs.", "Our DFT code, B3LYP single point (20 atoms, 8 k-points): 11 s on 16 vCPUs (Intel Xeon).", "Our DFT code, B3LYP DFPT permittivity and Born charges with their ground state (20 atoms, 8 k-points): 2.6 min on 16 vCPUs (Intel Xeon).", "Our DFT code, r²SCAN DFPT permittivity and Born charges with their ground state (20 atoms, 8 k-points): 83 s on 4 vCPUs (AMD EPYC).", "Our DFT code, r²SCAN DFPT permittivity and Born charges with their ground state (20 atoms, 36 k-points, further k-points of its own for the field's response): 13 s on 16 vCPUs (AMD EPYC).", "Together these used 6.2 vCPU-hours."]}}